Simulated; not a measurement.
{"formula": "CsRbCN2", "space_group": "Cm", "property": "Bader charges", "method": {"name": "r²SCAN, with Bader's analysis of the density", "program": "our DFT code", "known_error": "In our tests on over 100 crystals, our DFT code's and VASP's mean charges of an element differed by 0.01 e in the median, and by about 0.3 e at most, in perchlorates, where our DFT code's match a calculation with all the electrons."}, "notes": ["A Bader charge is not an oxidation state: in a salt it's usually smaller, and in an alloy it also counts how the atoms share the space.", "Our own script averages the atoms' charges, and gives any maximum of the density on a bond between two like atoms of a non-metal or metalloid to those atoms.", "The remaining notes are on the crystal's structure and ground state.", "The gap in r²SCAN is typically 20 to 30% too narrow, by our tests."], "structure": {"cell": {"a": 6.283, "b": 6.169, "c": 6.134, "beta": 108.14}, "sites": [["Cs", "2a", 0, 0, 0], ["Rb", "2a", 0.3581, 0, 0.578], ["C", "2a", 0.6714, 0, 0.2892], ["N", "2a", 0.5221, 0, 0.1021], ["N", "2a", 0.8219, 0, 0.4763]], "relaxed_in": "r²SCAN", "starting_structure": "a calculated one from the Open Quantum Materials Database"}, "values": {"mean_charges_e": {"Cs": 0.82, "Rb": 0.85, "C": 1.56, "N": -1.62}, "mean_basin_volumes_Å3": {"Cs": 35.3, "Rb": 27.7, "C": 7.2, "N": 21.4}}, "ground_state": {"method": "r²SCAN", "program": "our DFT code", "energy_above_hull_meV_per_atom": 13, "magnetic_order": "none"}, "run_times": {"this_property": ["Our DFT code, r²SCAN single point with Bader charges (5 atoms, 360 k-points): 17 s on 4 vCPUs (Intel Xeon)."]}}